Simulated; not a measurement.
{"formula": "Sc3Cu2Ga", "space_group": "P-3m1", "property": "optical response and colour of a metal", "method": {"name": "r²SCAN", "program": "dft", "known_error": "In our tests on 21 metals, its reflectance near 633 nm missed the measured one by 4 percentage points in the median, but by 19 to 28 in copper, TiN and AuAl₂, and in an earlier test by 38 in VN."}, "notes": ["The spectrum is that of independent particles, without local fields or spin–orbit coupling. The free electrons' damping isn't calculated, but taken as 0.1 eV. The transitions between bands are smeared by 0.1 eV, and their lifetimes, which would smooth peaks and dips, are left out.", "A reflectance is a flat surface's at normal incidence, and the colour is that of its mirror reflection in daylight. They and ε are means over polarisations. The film is free-standing and has that mean ε, and the sunlight is AM1.5G. The sphere is far smaller than the wavelength, and a value for a range is a mean over photon energy.", "r²SCAN puts the filled d bands of Cu too high, so any transitions from them begin too low, in a true metal by some tenths of an eV.", "The lowest plasmon is taken as the first energy at which ε₁ rises through zero with an ε₂ under 2, or under 5 if that zero is sharp. The strongest peak of energy loss can lie far higher. Over 8 eV ε₁ often grazes zero, so the plasmon can be many eV wide, and another zero could have counted. Its energy hasn't been tested against measurement."], "structure": {"cell": {"a": 4.634, "c": 11.345}, "sites": [["Sc", "2c", 0, 0, 0.244], ["Sc", "2d", "1/3", "2/3", 0.0783], ["Sc", "2d", "1/3", "2/3", 0.5839], ["Cu", "1a", 0, 0, 0], ["Cu", "1b", 0, 0, 0.5], ["Cu", "2d", "1/3", "2/3", 0.8328], ["Ga", "2d", "1/3", "2/3", 0.3323]], "relaxed_in": "r²SCAN", "starting_structure": "a calculated one from the Alexandria database"}, "values": {"unscreened_plasma_energy_of_free_electrons_eV": 3.76, "least_unscreened_plasma_energy_over_polarisations_eV": 3.62, "polarisation_of_plasmon_and_onset": "none, as they are those of the mean ε", "lowest_plasmon_eV": 13.48, "interband_onset_eV": null, "reflectance_percent": {"450 nm": 39, "550 nm": 43, "633 nm": 45, "650 nm": 46}, "permittivity_at_633_nm": {"ε1": 1.3, "ε2": 13}, "interband_ε2": {"0.5 eV": 43, "0.75 eV": 17, "1 eV": 11, "1.25 eV": 9.4, "1.5 eV": 12, "2 eV": 13, "3 eV": 9.8, "5 eV": 11}, "colour_CIELAB": {"L*": 72, "a*": 1, "b*": 5, "C*": 5}, "sunlight_absorbed_by_an_opaque_piece_percent": 48, "daylight_through_a_10_nm_film_percent": 36, "width_of_hyperbolic_range_eV": 0.0, "absorption_of_a_small_sphere_in_water_um2_per_um3": {"400 to 700 nm": 19, "700 to 1350 nm": 9.9}, "mean_interband_ε2_from_800_to_2500_nm": 15}, "ground_state": {"method": "r²SCAN", "program": "dft", "energy_above_hull_meV_per_atom": 7, "magnetic_order": "none"}, "notes_on_the_results": {"notes": ["The free electrons' plasma energy is 3.76 eV (3.8 across c and 3.6 along c). The mean ε₁ first rises through zero at 1.38 eV, but with an ε₂ of 10 that is too damped to count as a plasmon. The lowest zero that is sharp, or has little loss, is the plasmon at 13.48 eV.", "Up to 8 eV, the mean ε₂ of the transitions between bands has a local peak of 14 at 1.8 eV. It is already over 1 at 0.3 eV, the lowest energy that is looked at, so no onset is given. A clear window, in which it stays under 1 just above the plasmon, is looked for only where the plasmon lies under 5 eV.", "At 633 nm, depending on the polarisation, it reflects 46% across c and 44% along c, a contrast of 2 points.", "Between 0.5 and 5 eV, a small sphere of it in water absorbs with its most prominent peak at 1.31 eV, where its cross-section for each volume is 14 μm² per μm³ and ε is −2.1 + 9.4i for the polarisation that absorbs most. By 5 eV that cross-section has risen further, to 46. The sphere's plasmon needs ε₁ near −3.5 and a small ε₂.", "From 4.49 eV to 4.95 eV, ε₁ is negative for one polarisation and positive for another. But to count as hyperbolic it has to be larger in size than ε₂ in both, and no such range is 0.05 eV wide. Within that stretch it comes nearest at 4.64 eV, where ε is 1.1 + 10i across c and −0.49 + 10i along c."]}, "run_times": {"this_property": ["r²SCAN single point with independent-particle optics (12 atoms, 400 k-points, 178 bands, k·p interpolation between the k-points): 2.6 min on 4 vCPUs (AMD EPYC)."]}}